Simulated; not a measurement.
{"formula": "RbNa2PuI6", "space_group": "R3", "property": "relaxed structure and formation energy", "method": {"name": "r²SCAN+U (U = 1 eV on Pu)", "program": "dft", "known_error": "On 18 oxides and halides of Np and Pu in our tests, each left out of the fit of its elements' energies, it missed measured formation enthalpies by 0.04 eV per atom on average, but, partly against estimated enthalpies, it put some halides 0.05 to 0.27 too low."}, "notes": ["A learned potential took the relaxation's first steps, and DFT finished it. No distortion of lower symmetry was looked for, except any that an order of spins or orbitals brings, so the crystal may be unstable against one.", "The values with spin–orbit coupling rest on a further run, with no atom moved and the spins started along c. All the others leave it out.", "The hull is built from a list of measured and predicted phases of these elements, in the same method. Most of those were relaxed by a learned potential and then loosely by DFT, which in a few left the potential's cell as it was.", "The energies of the metals with a U, and of O₂, F₂ and Cl₂, each have a shift that is fitted to measured formation enthalpies.", "The density takes Pu's mass number as 244.", "A label such as Na1 counts that element's sites, in the structure's order.", "The formation energy is relative to bcc Rb, bcc Na, Pu's fitted energy and solid I₂.", "Our list of phases has no other structure of this formula, so none was compared.", "The moments on plutonium are the spins alone, without the orbital moment, which opposes the spin and is usually as large or larger. The real moments on plutonium, and their order, may be quite different, or they may vanish. With five 5f electrons plutonium's real moment is about 1 μB at most, and with six it is zero, so a larger spin here doesn't mean a larger real moment.", "Plutonium has no stable isotope, so this crystal is radioactive.", "The formation energy isn't corrected for spin–orbit coupling.", "In our tests on NpO₂ and PuO₂, the gap in r²SCAN+U was 0.9 to 1.4 eV too narrow (against the measured gaps in McCleskey et al., J. Appl. Phys. 113, 013515, 2013).", "With spin–orbit coupling a gap in r²SCAN+U is usually too narrow, so it needn't be nearer the real one than the gap without.", "r²SCAN+U can choose the wrong magnetic order, or give one to a crystal that really has none."], "caution": "Some of these results are doubtful; see the notes after them.", "values": {"formation_energy_eV_per_atom": -1.521, "energy_above_hull_meV_per_atom": 26, "band_gap_eV": 1.78, "gap_is_direct": false, "least_direct_gap_eV": 1.82, "density_g_per_cm3": 4.29, "volume_Å3_per_atom": 44.0, "magnetic_order": "ferromagnetic", "kind_of_order_is_decided_in_this_method": false, "net_moment_μB_per_formula_unit": 5.0, "band_gap_with_spin_orbit_eV": 1.67, "dimensions_of_bonding": 3, "is_polar": true, "nearest_neighbours_Å": {"Pu–I": 3.12, "Na–I": 3.18, "Rb–I": 3.56}, "neighbours": {"Rb": "6 I (3 at 3.56 and 3 at 3.75 Å) [RbI₆ octahedron, angles 79 to 106°]", "Na1": "6 I (3 at 3.18 and 3 at 3.29 Å) [NaI₆ octahedron, angles 81 to 97°]", "Na2": "6 I (3 at 3.24 and 3 at 3.31 Å) [NaI₆ octahedron, angles 78 to 98°]", "Pu": "6 I (3 at 3.12 and 3 at 3.14 Å) [PuI₆ octahedron, angles 84 to 97°]", "I1": "1 Pu at 3.14 Å, 2 Na at 3.24 and 3.29 Å and 1 Rb at 3.75 Å", "I2": "1 Pu at 3.12 Å, 2 Na at 3.18 and 3.31 Å and 1 Rb at 3.56 Å"}, "lowest_mixture_of_other_formulas": [{"formula": "NaI", "space_group": "Fm-3m", "share_of_atoms": 0.4, "formation_energy_eV_per_atom": -1.484, "structure_is_from": "the Materials Project"}, {"formula": "Rb2PuI5", "space_group": "Pnma", "share_of_atoms": 0.4, "formation_energy_eV_per_atom": -1.639, "structure_is_by_analogy": true}, {"formula": "PuI3", "space_group": "R-3", "share_of_atoms": 0.2, "formation_energy_eV_per_atom": -1.49, "structure_is_from": "Alexandria"}], "energy_above_that_mixture_meV_per_atom": 26}, "structure": {"cell": {"a": 8.208, "c": 22.624}, "sites": [["Rb", "3a", 0, 0, 0], ["Na", "3a", 0, 0, 0.1924], ["Na", "3a", 0, 0, 0.707], ["Pu", "3a", 0, 0, 0.5189], ["I", "9b", 0.0101, 0.3397, 0.1126], ["I", "9b", 0.0746, 0.7275, 0.2733]], "relaxed_in": "r²SCAN+U (U = 1 eV on Pu)", "before_relaxation": {"source": "a calculated one from the Alexandria database", "space_group": "R3", "cell": {"a": 8.242, "c": 22.989}, "sites": [["Rb", "3a", 0, 0, 0], ["Na", "3a", 0, 0, 0.1926], ["Na", "3a", 0, 0, 0.7079], ["Pu", "3a", 0, 0, 0.5196], ["I", "9b", 0.0149, 0.344, 0.1131], ["I", "9b", 0.0784, 0.7281, 0.2733]]}}, "notes_on_the_results": {"notes": ["Through its 6 I, Na1 shares edges with 3 Pu, and corners with 6 Na (Na–I–Na 128 to 150°). Through its 6 I, Na2 shares a face with 1 Pu, and corners with 6 Na (Na–I–Na 128 to 150°) and 3 Pu. Through its 6 I, Pu shares a face with 1 Na, edges with 3 Na, and corners with 3 Na. That count leaves out Rb.", "The magnetic order is undecided, since the lowest states are too close to rank with confidence. The spins lie 8.2 Å or more apart and hardly couple, so they would be paramagnetic at all but the lowest temperatures.", "The gap depends on the order: in r²SCAN+U and on the same k-points, another state, with opposed spins and no net moment, has a gap that is 0.08 eV wider.", "An order of the f orbitals shifts atoms by up to 0.03 Å, which is averaged out in the structure that is given.", "Occupations of the f shells' natural orbitals, out of 1 for each spin, with U = 1 eV on Pu: Pu, majority 1.00 × 4, 0.99, 0.08 × 2 and minority 0.04 × 2, 0.03, 0.01 × 3, 0.00. These 5f orbitals are found without spin–orbit coupling, which would mix them, so the real states are combinations of them.", "The electrons with a U may settle in several states, and this is the lowest that a search found in this cell. The orbitals with a U have less symmetry than the starting structure, and the atoms were free to follow.", "The band gap is indirect, from Γ to the zone-boundary point k = (0, 0.5, 1). Both edges of the gap belong to the majority spin. The least direct gap within one spin lies at Γ. Here k is in the reciprocal axes of the conventional cell."]}, "run_times": {"relaxation_and_ground_state": ["The learned potential PET-OMat, first guess at the structure, which DFT may not use (10 atoms): 6 s on 4 vCPUs (AMD EPYC).", "r²SCAN+U single point, 7 runs (10 atoms, spin-polarised): from 83 s (25 k-points) to 17 min (3×3×3 k-mesh) on 4 vCPUs (Intel Xeon), summing to 31 min.", "r²SCAN+U single point, 14 runs (spin-polarised, light settings): from 38 s (10 atoms, 36 k-points) to 2.0 min (20 atoms, 18 k-points) on 16 vCPUs (Intel Xeon), summing to 14 min.", "r²SCAN+U search for the lowest filling of the orbitals, 3 runs (10 atoms, spin-polarised, light settings): from 72 s to 8.1 min (both of those: 8 k-points) on 4 vCPUs (Intel Xeon), summing to 13 min.", "r²SCAN+U relaxation, 6 runs (spin-polarised): from 6.5 min (10 atoms, 3×3×3 k-mesh, 7 steps) to 12 min (10 atoms, 108 k-points, 2 steps) on 16 vCPUs (Intel Xeon), summing to 56 min.", "r²SCAN+U single point with band energies, 3 runs (10 atoms, spin-polarised): from 56 s (3×3×3 k-mesh, bands at 20 k-points) to 3.7 min (108 k-points, bands at 121 k-points) on 16 vCPUs (Intel Xeon), summing to 8.3 min.", "r²SCAN+U+SOC single point with band energies, 2 runs (10 atoms, 3×3×3 k-mesh): 7.5 min (bands at 20 k-points) and 35 min (with a search for the band edges over many further k-points) on 16 vCPUs (Intel Xeon).", "Together these used 35 vCPU-hours."]}}